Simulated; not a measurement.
{"formula": "Ga5P3Te2S", "space_group": "Pmm2", "property": "Bader charges", "method": {"name": "r²SCAN, with Bader's analysis of the density", "program": "our DFT code", "known_error": "In our tests on over 100 crystals, our DFT code's and VASP's mean charges of an element differed by 0.01 e in the median, and by about 0.3 e at most, in perchlorates, where our DFT code's match a calculation with all the electrons."}, "notes": ["Sites are numbered by element in the order of the structure's list, and are given only where an element's atoms differ by 0.05 e or more.", "A Bader charge is not an oxidation state: in a salt it's usually smaller, and in an alloy it also counts how the atoms share the space.", "Our own script averages the atoms' charges, and gives any maximum of the density on a bond between two like atoms of a non-metal or metalloid to those atoms.", "The values leave out spin–orbit coupling."], "caution": "The crystal's structure or ground state is in some doubt; see the notes after the results.", "structure": {"cell": {"a": 3.966, "b": 11.694, "c": 5.599}, "sites": [["Ga", "1a", 0, 0, 0], ["Ga", "2g", 0, 0.3396, 0.0405], ["Ga", "2h", 0.5, 0.1565, 0.4978], ["P", "1c", 0.5, 0, 0.7597], ["P", "2g", 0, 0.1634, 0.2579], ["Te", "2h", 0.5, 0.3485, 0.7338], ["S", "1b", 0, 0.5, 0.2634]], "relaxed_in": "r²SCAN", "starting_structure": "a calculated one, made by putting other elements into a structure from the Materials Project or the Crystallography Open Database and relaxing it with the learned potential PET-OMat"}, "values": {"mean_charges_e": {"Ga": 0.89, "P": -0.89, "Te": -0.45, "S": -0.89}, "charges_of_unlike_sites_e": {"Ga1": 0.91, "Ga2": 0.93, "Ga3": 0.84}, "mean_basin_volumes_Å3": {"Ga": 15.6, "P": 26.6, "Te": 36.0, "S": 29.9}}, "ground_state": {"method": "r²SCAN", "program": "our DFT code", "energy_above_hull_meV_per_atom": 46, "magnetic_order": "none"}, "notes_on_the_results": {"notes": ["The remaining notes are on the crystal's structure and ground state.", "Without spin–orbit coupling, a narrow gap in r²SCAN of a compound of Sb, Te, Hg or Tl can be too wide as well as too narrow."]}, "run_times": {"this_property": ["Our DFT code, r²SCAN single point with Bader charges (11 atoms, 140 k-points): 29 s on 4 vCPUs (AMD EPYC)."]}}